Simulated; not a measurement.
{"material": "HfMo₂ on Si(001)", "family": "metallic compounds on silicon and germanium", "design": {"semiconductor": "Si", "face": "(001)", "contact": "HfMo2"}, "name": "HfMo₂ on Si(001)", "semiconductor": "Si", "semiconductor_face": "(001)", "contact": "HfMo2", "contact_structure": "relaxed from COD 1522747", "contact_space_group": "Fd-3m", "spin": "none, so any magnetic order is left out", "terminating_element": null, "segregated_element": null, "method": "Periodic cells of alternating semiconductor and contact, each with two interfaces and its own orientation of the contact, which takes the strain. The learned potential PET-MAD chose each cell's endings and arrangement. Our DFT code then relaxed all but the semiconductor's middle in r²SCAN (PAW, 480 eV). A barrier joins r²SCAN's Fermi level to the bulk's HSE06 band edges through the electrostatic potential in that middle, with spin–orbit coupling in the valence edge. It and the interface energy are means of the cell's two interfaces. The interface energy is against the bulk semiconductor and the strained contact, whose strain energy is the learned potential's, at the chemical potentials given, and against the pure element for any added atoms. A relaxation has settled once its forces are under 0.12 eV/Å and the next step promises under 0.03 eV, or once they are under 0.35 eV/Å and two steps have gained under 0.03 eV.", "check_against_measurements": {"summary": "This method failed its comparison with measurements on such contacts. Against published barriers of 12 compound contacts on Si and Ge, half of them sputtered nitrides and most with one reading, it was 0.30 eV off (root mean square). The difference between two contacts was 0.36 eV off, which is worse than the 0.26 eV of predicting none, and had the right sign in only 7 of 18 pairs that differ by 0.2 eV or more. Three of the nitrides, including the worst miss, had an amorphous layer at the interface, which the calculation lacks, but it fails without them too. SiGe and interface energies are unchecked. So these values are this method's, and aren't known to be a real contact's.", "properties": {}}, "notes": ["every interface is clean and at 0 K; the search lets the outer 3 to 4 Å of each crystal mix, which for a reactive metal can take up most or all of the contact, as that may be only 11 Å thick", "the search is short and can miss the lowest arrangement, and the barriers have no image lowering or band bending", "the k-mesh is shifted to leave out the zone's centre, so states at a band's very edge aren't sampled; a negative barrier means that the Fermi level lies in the band, and its size is rough", "VASP supplied the band edges' small steps from the k-mesh to the true extrema, and the spin–orbit shift"], "caution": "Some of these results are doubtful; see the notes after them.", "electron_barrier_eV": 0.24, "hole_barrier_eV": 0.88, "hse06_band_gap_eV": 1.12, "interface_energy_J_per_m2": 0.3, "values_are": "means over the cells", "cells_without_a_result": 0, "barrier_standard_error_eV": 0.1, "barrier_standard_error_is": "from the 0.14 eV by which such a contact's cells usually scatter", "chemical_potentials_against_the_elements_eV": {"Si": 0.0, "Hf": -0.25, "Mo": -0.13}, "cells": [{"contact_face": "(111)", "contact_strains_percent": [1.9, -1.9], "area_angstrom2": 74.0, "formula": "Hf20Mo33Si84", "electron_barrier_eV": 0.26, "hole_barrier_eV": 0.86, "interface_energy_J_per_m2": 0.33, "rough_electron_barriers_at_the_semiconductors_upper_and_lower_faces_from_the_field_in_its_middle_eV": [0.37, 0.15], "depth_of_the_deepest_atom_whose_bonding_differs_from_the_bulks_angstrom": 5.4, "k_mesh": [6, 2, 1], "largest_force_eV_per_angstrom": 0.07, "relaxation_settled": true, "thickest_mixed_layer_angstrom": 2.6, "contact_atoms": 53, "contact_atoms_over_3.6_angstrom_from_the_semiconductors": 27, "structure_from_the_learned_potential": {"lattice_angstrom": [[3.846, 3.846, 0.0], [-11.539, 7.693, 0.0], [3.906, -4.306, 34.496]], "species": ["Hf", "Hf", "Hf", "Mo", "Mo", "Mo", "Hf", "Hf", "Hf", "Si", "Si", "Si", "Si", "Mo", "Mo", "Mo", "Mo", "Mo", "Si", "Si", "Mo", "Si", "Si", "Si", "Hf", "Si", "Si", "Si", "Si", "Si", "Si", "Si", "Si", "Si", "Si", "Si", "Si", "Si", "Si", "Si", "Si", "Si", "Si", "Si", "Si", "Si", "Si", "Si", "Si", "Si", "Si", "Si", "Si", "Si", "Si", "Si", "Si", "Si", "Si", "Si", "Si", "Si", "Si", "Si", "Si", "Si", "Si", "Si", "Si", "Si", "Si", "Si", "Si", "Si", "Si", "Si", "Si", "Si", "Si", "Si", "Si", "Si", "Si", "Si", "Si", "Si", "Si", "Si", "Si", "Si", "Si", "Si", "Si", "Hf", "Si", "Si", "Si", "Si", "Si", "Si", "Si", "Hf", "Hf", "Hf", "Mo", "Mo", "Mo", "Hf", "Hf", "Hf", "Mo", "Mo", "Mo", "Mo", "Mo", "Mo", "Mo", "Mo", "Mo", "Hf", "Hf", "Hf", "Mo", "Mo", "Mo", "Hf", "Hf", "Hf", "Mo", "Mo", "Mo", "Mo", "Mo", "Mo", "Mo", "Mo", "Mo"], "cartesian_positions_angstrom": [[-3.298, 6.999, -13.286], [-1.951, 1.869, -13.198], [-8.43, 8.276, -13.168], [-1.165, 4.845, -12.677], [-6.273, 6.19, -12.705], [-7.579, 11.301, -12.602], [-5.421, 9.167, -12.134], [-4.164, 3.984, -12.22], [0.952, 2.738, -12.077], [0.466, 5.422, -10.909], [-2.473, 5.859, -10.812], [-8.086, 9.658, -10.849], [-6.619, 4.535, -10.868], [-4.79, 6.676, -10.522], [-1.552, 3.529, -10.306], [-7.362, 7.237, -10.368], [-1.106, 0.578, -10.153], [-9.919, 7.7, -10.183], [-5.051, 9.149, -9.417], [0.805, 2.342, -9.41], [-4.361, 4.091, -9.509], [-1.205, 5.607, -8.74], [-2.627, 2.005, -8.586], [-6.215, 5.691, -8.626], [-7.71, 9.649, -8.24], [-9.66, 7.734, -7.632], [-5.732, 7.737, -7.608], [1.843, 3.752, -7.642], [-1.892, 3.853, -7.38], [-1.908, 7.558, -7.394], [3.833, 3.856, -6.16], [-3.878, 7.668, -6.132], [-7.726, 7.699, -6.173], [0.056, 3.823, -6.099], [-3.842, 3.879, -6.066], [0.0, 1.923, -4.76], [-7.693, 5.77, -4.76], [-7.693, 9.616, -4.76], [0.0, 5.77, -4.76], [-3.846, 5.77, -4.76], [-5.77, 9.616, -3.4], [-1.923, 5.77, -3.4], [-5.77, 5.77, -3.4], [1.923, 1.923, -3.4], [-1.923, 1.923, -3.4], [-9.616, 7.693, -2.04], [-1.923, 7.693, -2.04], [-5.77, 7.693, -2.04], [1.923, 3.846, -2.04], [-1.923, 3.846, -2.04], [-3.846, 7.693, -0.68], [0.0, 3.846, -0.68], [-3.846, 3.846, -0.68], [-7.693, 7.693, -0.68], [3.846, 3.846, -0.68], [-7.693, 5.77, 0.68], [0.0, 5.77, 0.68], [-3.846, 5.77, 0.68], [-7.693, 9.616, 0.68], [0.0, 1.923, 0.68], [-1.923, 5.77, 2.04], [1.923, 1.923, 2.04], [-1.923, 1.923, 2.04], [-5.77, 5.77, 2.04], [-5.77, 9.616, 2.04], [-1.923, 7.693, 3.4], [1.923, 3.846, 3.4], [-1.923, 3.846, 3.4], [-5.77, 7.693, 3.4], [-9.616, 7.693, 3.4], [0.0, 3.846, 4.76], [-7.693, 7.693, 4.76], [3.846, 3.846, 4.76], [-3.846, 3.846, 4.76], [-3.846, 7.693, 4.76], [-0.027, 5.791, 6.087], [-7.672, 9.587, 6.169], [-0.02, 1.895, 6.127], [-3.877, 5.744, 6.113], [-7.624, 5.822, 6.136], [-1.945, 5.798, 7.419], [-1.977, 1.958, 7.441], [-5.683, 9.54, 7.493], [-9.644, 9.511, 7.512], [-5.727, 5.814, 7.591], [1.688, 3.837, 8.712], [-1.932, 3.902, 8.767], [-4.913, 7.726, 8.784], [-2.342, 7.662, 8.795], [-9.784, 7.508, 8.915], [-3.946, 3.926, 9.965], [3.546, 3.785, 10.05], [-0.13, 3.902, 10.278], [1.756, 1.785, 10.719], [-4.904, 8.032, 11.128], [-2.442, 7.417, 11.225], [-9.046, 6.932, 11.324], [0.496, 5.963, 11.318], [-4.156, 5.744, 11.341], [-7.367, 8.644, 11.401], [-0.973, 1.905, 11.399], [-6.676, 6.064, 12.586], [-1.616, 4.795, 12.653], [-7.787, 11.199, 12.73], [-4.487, 3.837, 12.905], [0.643, 2.792, 13.099], [-5.757, 9.122, 13.165], [-3.684, 6.966, 13.746], [-8.773, 8.306, 13.772], [-2.33, 1.834, 13.81], [-5.559, 5.014, 15.248], [-1.11, 6.324, 15.268], [-3.035, 4.399, 15.275], [-0.444, 3.777, 15.271], [2.148, 3.142, 15.314], [-6.198, 7.577, 15.33], [-8.096, 5.678, 15.334], [0.226, 1.22, 15.331], [-6.822, 10.179, 15.373], [-3.642, 6.959, 16.954], [-2.372, 1.855, 16.952], [-8.757, 8.247, 16.967], [-1.515, 4.842, 17.48], [-7.921, 11.238, 17.496], [-6.632, 6.105, 17.51], [-4.514, 3.99, 18.035], [0.618, 2.709, 18.022], [-5.768, 9.094, 18.062], [-0.032, 5.284, 19.658], [-10.277, 7.804, 19.638], [-5.145, 6.537, 19.705], [-2.59, 5.916, 19.691], [2.542, 4.629, 19.625], [-7.687, 7.167, 19.678], [-1.954, 3.376, 19.64], [-8.348, 9.728, 19.646], [-3.214, 8.471, 19.706]]}, "structure_relaxed_in_r2scan": {"lattice_angstrom": [[3.846, 3.846, 0.0], [-11.539, 7.693, 0.0], [3.942, -4.338, 34.509]], "species": ["Hf", "Hf", "Hf", "Mo", "Mo", "Mo", "Hf", "Hf", "Hf", "Si", "Si", "Si", "Si", "Mo", "Mo", "Mo", "Mo", "Mo", "Si", "Si", "Mo", "Si", "Si", "Si", "Hf", "Si", "Si", "Si", "Si", "Si", "Si", "Si", "Si", "Si", "Si", "Si", "Si", "Si", "Si", "Si", "Si", "Si", "Si", "Si", "Si", "Si", "Si", "Si", "Si", "Si", "Si", "Si", "Si", "Si", "Si", "Si", "Si", "Si", "Si", "Si", "Si", "Si", "Si", "Si", "Si", "Si", "Si", "Si", "Si", "Si", "Si", "Si", "Si", "Si", "Si", "Si", "Si", "Si", "Si", "Si", "Si", "Si", "Si", "Si", "Si", "Si", "Si", "Si", "Si", "Si", "Si", "Si", "Si", "Hf", "Si", "Si", "Si", "Si", "Si", "Si", "Si", "Hf", "Hf", "Hf", "Mo", "Mo", "Mo", "Hf", "Hf", "Hf", "Mo", "Mo", "Mo", "Mo", "Mo", "Mo", "Mo", "Mo", "Mo", "Hf", "Hf", "Hf", "Mo", "Mo", "Mo", "Hf", "Hf", "Hf", "Mo", "Mo", "Mo", "Mo", "Mo", "Mo", "Mo", "Mo", "Mo"], "cartesian_positions_angstrom": [[-3.346, 7.054, -13.278], [-1.988, 1.908, -13.17], [-8.462, 8.321, -13.165], [-1.183, 4.887, -12.665], [-6.293, 6.259, -12.666], [-7.604, 11.362, -12.581], [-5.436, 9.228, -12.11], [-4.202, 4.059, -12.204], [0.939, 2.804, -12.097], [0.432, 5.472, -10.869], [-2.418, 5.98, -10.79], [-8.109, 9.692, -10.838], [-6.692, 4.58, -10.862], [-4.806, 6.691, -10.462], [-1.592, 3.566, -10.241], [-7.368, 7.308, -10.362], [-1.086, 0.662, -10.201], [-9.926, 7.741, -10.17], [-5.033, 9.216, -9.372], [0.812, 2.378, -9.425], [-4.41, 4.04, -9.496], [-1.203, 5.623, -8.706], [-2.634, 1.968, -8.544], [-6.296, 5.67, -8.614], [-7.68, 9.654, -8.222], [-9.654, 7.807, -7.648], [-5.746, 7.705, -7.617], [1.842, 3.714, -7.619], [-1.899, 3.837, -7.392], [-1.908, 7.574, -7.358], [3.84, 3.868, -6.146], [-3.898, 7.666, -6.122], [-7.752, 7.68, -6.169], [0.051, 3.817, -6.097], [-3.841, 3.883, -6.067], [0.0, 1.923, -4.76], [-7.693, 5.77, -4.76], [-7.693, 9.616, -4.76], [0.0, 5.77, -4.76], [-3.846, 5.77, -4.76], [-5.77, 9.616, -3.4], [-1.923, 5.77, -3.4], [-5.77, 5.77, -3.4], [1.923, 1.923, -3.4], [-1.923, 1.923, -3.4], [-9.616, 7.693, -2.04], [-1.923, 7.693, -2.04], [-5.77, 7.693, -2.04], [1.923, 3.846, -2.04], [-1.923, 3.846, -2.04], [-3.846, 7.693, -0.68], [0.0, 3.846, -0.68], [-3.846, 3.846, -0.68], [-7.693, 7.693, -0.68], [3.846, 3.846, -0.68], [-7.693, 5.77, 0.68], [0.0, 5.77, 0.68], [-3.846, 5.77, 0.68], [-7.693, 9.616, 0.68], [0.0, 1.923, 0.68], [-1.923, 5.77, 2.04], [1.923, 1.923, 2.04], [-1.923, 1.923, 2.04], [-5.77, 5.77, 2.04], [-5.77, 9.616, 2.04], [-1.923, 7.693, 3.4], [1.923, 3.846, 3.4], [-1.923, 3.846, 3.4], [-5.77, 7.693, 3.4], [-9.616, 7.693, 3.4], [0.0, 3.846, 4.76], [-7.693, 7.693, 4.76], [3.846, 3.846, 4.76], [-3.846, 3.846, 4.76], [-3.846, 7.693, 4.76], [-0.01, 5.794, 6.083], [-7.687, 9.592, 6.169], [-0.005, 1.887, 6.135], [-3.869, 5.744, 6.121], [-7.631, 5.814, 6.124], [-1.916, 5.822, 7.42], [-1.964, 1.964, 7.447], [-5.7, 9.508, 7.465], [-9.643, 9.49, 7.538], [-5.739, 5.805, 7.577], [1.664, 3.848, 8.726], [-1.85, 3.923, 8.771], [-4.894, 7.705, 8.757], [-2.336, 7.674, 8.816], [-9.778, 7.462, 8.908], [-3.898, 3.975, 9.874], [3.555, 3.761, 10.037], [-0.108, 3.902, 10.355], [1.739, 1.791, 10.64], [-4.917, 7.978, 11.106], [-2.475, 7.452, 11.227], [-9.038, 6.937, 11.301], [0.455, 6.027, 11.278], [-4.189, 5.735, 11.319], [-7.369, 8.653, 11.332], [-1.021, 1.857, 11.358], [-6.676, 6.105, 12.631], [-1.629, 4.809, 12.667], [-7.818, 11.219, 12.718], [-4.497, 3.844, 12.914], [0.604, 2.808, 13.038], [-5.772, 9.15, 13.142], [-3.677, 6.983, 13.756], [-8.803, 8.334, 13.717], [-2.341, 1.848, 13.792], [-5.575, 5.042, 15.278], [-1.108, 6.34, 15.284], [-3.041, 4.407, 15.292], [-0.448, 3.786, 15.287], [2.124, 3.16, 15.302], [-6.207, 7.611, 15.328], [-8.122, 5.698, 15.321], [0.22, 1.236, 15.316], [-6.837, 10.193, 15.349], [-3.647, 6.97, 16.956], [-2.362, 1.866, 16.945], [-8.763, 8.266, 16.956], [-1.516, 4.864, 17.5], [-7.916, 11.257, 17.505], [-6.636, 6.128, 17.522], [-4.512, 4.0, 18.035], [0.624, 2.723, 18.018], [-5.771, 9.115, 18.052], [-0.022, 5.296, 19.673], [-10.273, 7.84, 19.674], [-5.136, 6.557, 19.714], [-2.59, 5.931, 19.714], [2.546, 4.658, 19.651], [-7.692, 7.191, 19.681], [-1.943, 3.389, 19.659], [-8.342, 9.76, 19.651], [-3.213, 8.481, 19.713]]}}, {"contact_face": "(100)", "contact_strains_percent": [1.9, 1.9], "area_angstrom2": 59.2, "formula": "Hf19Mo29Si64", "electron_barrier_eV": 0.22, "hole_barrier_eV": 0.9, "interface_energy_J_per_m2": 0.26, "rough_electron_barriers_at_the_semiconductors_upper_and_lower_faces_from_the_field_in_its_middle_eV": [0.11, 0.33], "depth_of_the_deepest_atom_whose_bonding_differs_from_the_bulks_angstrom": 5.4, "k_mesh": [4, 4, 1], "largest_force_eV_per_angstrom": 0.077, "relaxation_settled": true, "thickest_mixed_layer_angstrom": 2.4, "contact_atoms": 48, "contact_atoms_over_3.6_angstrom_from_the_semiconductors": 28, "structure_from_the_learned_potential": {"lattice_angstrom": [[7.693, 0.0, 0.0], [0.0, 7.693, 0.0], [2.214, -3.608, 35.372]], "species": ["Mo", "Mo", "Mo", "Mo", "Hf", "Hf", "Mo", "Mo", "Mo", "Mo", "Hf", "Hf", "Si", "Si", "Si", "Si", "Si", "Hf", "Si", "Si", "Si", "Si", "Hf", "Si", "Si", "Si", "Si", "Si", "Si", "Si", "Si", "Si", "Si", "Si", "Si", "Si", "Si", "Si", "Si", "Si", "Si", "Si", "Si", "Si", "Si", "Si", "Si", "Si", "Si", "Si", "Si", "Si", "Si", "Si", "Si", "Si", "Si", "Si", "Si", "Si", "Si", "Si", "Si", "Si", "Si", "Si", "Si", "Si", "Mo", "Si", "Si", "Hf", "Si", "Si", "Si", "Si", "Si", "Si", "Si", "Si", "Hf", "Hf", "Mo", "Mo", "Mo", "Mo", "Hf", "Hf", "Mo", "Mo", "Mo", "Mo", "Hf", "Hf", "Mo", "Mo", "Mo", "Mo", "Hf", "Hf", "Mo", "Mo", "Mo", "Mo", "Hf", "Hf", "Mo", "Mo", "Mo", "Mo", "Hf", "Hf"], "cartesian_positions_angstrom": [[0.63, 6.331, -13.458], [6.4, 4.41, -13.449], [2.541, 0.535, -13.481], [4.512, 2.497, -13.453], [3.481, 5.345, -12.581], [7.345, 1.515, -12.544], [2.519, 2.477, -11.711], [0.647, 4.356, -11.652], [6.419, 6.417, -11.544], [4.502, 0.575, -11.607], [1.602, 7.351, -10.674], [5.532, 3.52, -10.582], [4.377, 6.122, -10.157], [0.557, 2.326, -10.009], [6.423, 0.678, -9.904], [7.477, 5.377, -9.542], [3.599, 1.777, -9.545], [2.527, 4.308, -9.539], [3.414, -0.371, -8.382], [1.185, 6.416, -7.968], [5.742, 3.312, -7.694], [5.986, 0.886, -7.531], [1.655, 1.603, -7.665], [1.824, 4.28, -7.044], [3.934, 3.837, -6.136], [4.061, 0.044, -6.176], [-0.218, 3.814, -6.094], [0.027, -0.019, -6.18], [3.846, 5.77, -4.76], [3.846, 1.923, -4.76], [0.0, 5.77, -4.76], [0.0, 1.923, -4.76], [5.77, 1.923, -3.4], [5.77, 5.77, -3.4], [1.923, 1.923, -3.4], [1.923, 5.77, -3.4], [5.77, 3.846, -2.04], [5.77, 7.693, -2.04], [1.923, 3.846, -2.04], [1.923, 7.693, -2.04], [0.0, 0.0, -0.68], [0.0, 3.846, -0.68], [3.846, 0.0, -0.68], [3.846, 3.846, -0.68], [0.0, 1.923, 0.68], [0.0, 5.77, 0.68], [3.846, 1.923, 0.68], [3.846, 5.77, 0.68], [1.923, 5.77, 2.04], [1.923, 1.923, 2.04], [5.77, 5.77, 2.04], [5.77, 1.923, 2.04], [1.923, 7.693, 3.4], [1.923, 3.846, 3.4], [5.77, 7.693, 3.4], [5.77, 3.846, 3.4], [3.846, 3.846, 4.76], [3.846, 0.0, 4.76], [0.0, 3.846, 4.76], [0.0, 0.0, 4.76], [3.826, 5.768, 6.101], [3.864, 1.928, 6.08], [7.673, 5.766, 6.133], [7.734, 1.92, 6.139], [5.717, 1.975, 7.457], [5.66, 5.814, 7.495], [2.037, 1.838, 7.484], [1.986, 5.738, 7.507], [0.0, 2.002, 8.95], [5.661, 0.117, 8.941], [5.717, 3.823, 9.015], [7.678, 5.615, 9.111], [1.948, 7.692, 9.014], [1.957, 3.682, 9.021], [3.833, 3.671, 10.442], [7.504, 0.138, 10.606], [2.955, 6.764, 11.061], [4.723, 0.664, 11.104], [6.853, 2.727, 11.191], [0.825, 4.466, 11.276], [1.89, 1.793, 11.7], [5.771, 5.59, 11.702], [4.76, 2.693, 12.616], [0.94, 6.588, 12.601], [2.896, 4.702, 12.627], [6.606, 0.797, 12.819], [3.785, 7.535, 13.623], [-0.044, 3.655, 13.688], [4.775, 4.656, 14.508], [2.832, 2.72, 14.517], [0.951, 0.792, 14.529], [6.688, 6.536, 14.532], [1.884, 5.604, 15.425], [5.714, 1.764, 15.475], [4.76, 6.565, 16.361], [0.928, 2.715, 16.372], [2.842, 0.786, 16.358], [6.687, 4.644, 16.356], [3.805, 3.681, 17.302], [7.655, 7.522, 17.308], [2.839, 6.554, 18.21], [6.692, 2.716, 18.22], [4.766, 0.792, 18.218], [0.918, 4.637, 18.217], [5.731, 5.596, 19.126], [1.88, 1.753, 19.133], [0.919, 6.555, 20.071], [4.768, 2.711, 20.064], [6.698, 0.789, 20.079], [2.834, 4.629, 20.072], [7.646, 3.677, 20.994], [3.802, 7.513, 20.953]]}, "structure_relaxed_in_r2scan": {"lattice_angstrom": [[7.693, 0.0, 0.0], [0.0, 7.693, 0.0], [2.182, -3.608, 35.405]], "species": ["Mo", "Mo", "Mo", "Mo", "Hf", "Hf", "Mo", "Mo", "Mo", "Mo", "Hf", "Hf", "Si", "Si", "Si", "Si", "Si", "Hf", "Si", "Si", "Si", "Si", "Hf", "Si", "Si", "Si", "Si", "Si", "Si", "Si", "Si", "Si", "Si", "Si", "Si", "Si", "Si", "Si", "Si", "Si", "Si", "Si", "Si", "Si", "Si", "Si", "Si", "Si", "Si", "Si", "Si", "Si", "Si", "Si", "Si", "Si", "Si", "Si", "Si", "Si", "Si", "Si", "Si", "Si", "Si", "Si", "Si", "Si", "Mo", "Si", "Si", "Hf", "Si", "Si", "Si", "Si", "Si", "Si", "Si", "Si", "Hf", "Hf", "Mo", "Mo", "Mo", "Mo", "Hf", "Hf", "Mo", "Mo", "Mo", "Mo", "Hf", "Hf", "Mo", "Mo", "Mo", "Mo", "Hf", "Hf", "Mo", "Mo", "Mo", "Mo", "Hf", "Hf", "Mo", "Mo", "Mo", "Mo", "Hf", "Hf"], "cartesian_positions_angstrom": [[0.621, 6.325, -13.512], [6.395, 4.422, -13.492], [2.565, 0.546, -13.513], [4.504, 2.486, -13.505], [3.483, 5.342, -12.624], [7.339, 1.501, -12.609], [2.518, 2.463, -11.74], [0.615, 4.374, -11.694], [6.403, 6.408, -11.582], [4.491, 0.582, -11.635], [1.58, 7.334, -10.669], [5.502, 3.487, -10.636], [4.363, 6.107, -10.173], [0.515, 2.34, -10.098], [6.499, 0.638, -9.944], [7.406, 5.365, -9.542], [3.565, 1.773, -9.556], [2.492, 4.316, -9.636], [3.451, -0.357, -8.418], [1.182, 6.346, -8.01], [5.747, 3.32, -7.713], [5.986, 0.877, -7.579], [1.522, 1.513, -7.816], [1.849, 4.19, -7.098], [3.955, 3.843, -6.129], [4.09, 0.032, -6.181], [-0.21, 3.819, -6.105], [-0.008, -0.022, -6.174], [3.846, 5.77, -4.76], [3.846, 1.923, -4.76], [0.0, 5.77, -4.76], [0.0, 1.923, -4.76], [5.77, 1.923, -3.4], [5.77, 5.77, -3.4], [1.923, 1.923, -3.4], [1.923, 5.77, -3.4], [5.77, 3.846, -2.04], [5.77, 7.693, -2.04], [1.923, 3.846, -2.04], [1.923, 7.693, -2.04], [0.0, 0.0, -0.68], [0.0, 3.846, -0.68], [3.846, 0.0, -0.68], [3.846, 3.846, -0.68], [0.0, 1.923, 0.68], [0.0, 5.77, 0.68], [3.846, 1.923, 0.68], [3.846, 5.77, 0.68], [1.923, 5.77, 2.04], [1.923, 1.923, 2.04], [5.77, 5.77, 2.04], [5.77, 1.923, 2.04], [1.923, 7.693, 3.4], [1.923, 3.846, 3.4], [5.77, 7.693, 3.4], [5.77, 3.846, 3.4], [3.846, 3.846, 4.76], [3.846, 0.0, 4.76], [0.0, 3.846, 4.76], [0.0, 0.0, 4.76], [3.828, 5.771, 6.097], [3.9, 1.926, 6.081], [7.685, 5.769, 6.127], [7.738, 1.926, 6.155], [5.738, 1.964, 7.489], [5.681, 5.811, 7.462], [2.06, 1.855, 7.446], [1.985, 5.789, 7.497], [0.055, 2.048, 8.996], [5.708, 0.085, 8.942], [5.737, 3.85, 8.994], [7.68, 5.648, 9.112], [1.899, 7.738, 8.999], [2.002, 3.725, 8.932], [3.837, 3.67, 10.389], [7.505, 0.136, 10.603], [2.9, 6.824, 11.039], [4.747, 0.635, 11.091], [6.809, 2.688, 11.182], [0.797, 4.376, 11.203], [1.863, 1.779, 11.709], [5.74, 5.594, 11.661], [4.72, 2.698, 12.592], [0.899, 6.542, 12.536], [2.862, 4.68, 12.571], [6.6, 0.775, 12.814], [3.768, 7.516, 13.604], [-0.085, 3.656, 13.668], [4.72, 4.629, 14.489], [2.825, 2.728, 14.505], [0.923, 0.777, 14.523], [6.67, 6.525, 14.517], [1.86, 5.602, 15.374], [5.682, 1.749, 15.432], [4.729, 6.555, 16.335], [0.898, 2.725, 16.351], [2.82, 0.778, 16.335], [6.664, 4.629, 16.337], [3.772, 3.68, 17.272], [7.628, 7.517, 17.272], [2.811, 6.553, 18.192], [6.661, 2.709, 18.205], [4.74, 0.792, 18.201], [0.891, 4.631, 18.195], [5.704, 5.598, 19.117], [1.85, 1.749, 19.127], [0.898, 6.543, 20.063], [4.74, 2.717, 20.058], [6.66, 0.792, 20.066], [2.798, 4.638, 20.068], [7.61, 3.67, 20.997], [3.767, 7.513, 20.955]]}}], "notes_on_the_results": {"notes": ["the chemical potentials given are in the middle of the range that the two crystals allow; the search could add or remove atoms at those, as if from a reservoir, and the interface energy includes what that gained; had the two crystals been their only source, with pure elements left over, the same cells would give about 0.4 J/m², or less if those elements reacted in turn", "at electron barriers under 0.11 eV the Fermi level is inside r²SCAN's own conduction band, whose electrons may hold the barrier up", "in all of its cells the two crystals have mixed, so the interface isn't abrupt: the barrier there is that of the mixed layer found, and not of the contact's own crystal and face, and the interface energy includes the heat of that reaction, as far as this thin cell and short search let it go"]}, "run_times": ["structure search with the learned potential PET-MAD, 2 runs (112 to 137 atoms): 486 to 750 s each on 16 vCPUs (AMD EPYC).", "r²SCAN relaxation in our DFT code, 2 runs (112 to 137 atoms): 107 to 222 s each on 16 vCPUs (AMD EPYC).", "r²SCAN single point in our DFT code (137 atoms): 1,063 s on 16 vCPUs (Intel Xeon).", "r²SCAN single point in our DFT code (112 atoms): 169 s on 16 vCPUs (AMD EPYC)."]}